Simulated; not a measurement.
{"formula": "BaZnGe", "space_group": "P6_3/mmc", "property": "vacancy", "of": {"defect": "Ba vacancy", "charge": 0}, "method": {"name": "r²SCAN supercell, relaxed in a fixed cell", "program": "dft", "known_error": "In 25 pure metals the vacancy's energy was 0.3 eV from the measured one on average and up to 1.1 eV off; no alloy or metallic compound was checked, and of magnetic compounds only two oxides, whose O vacancies were 0.3 and 0.9 eV too high."}, "notes": ["It is in a supercell of 54 atoms that repeats every 9.8 Å.", "Its cell was run without spin, so no moment was looked for.", "In the compound the chemical potential of Ba is at most its element's, and wherever it is lower, the vacancy costs less by as much."], "values": {"formation_energy_with_its_atom_put_in_its_element_eV": 3.31, "the_same_with_no_atom_moved_eV": 3.57, "element_as": "bcc Ba (space group Im-3m)", "change_of_net_moment_muB": null}, "structure": {"cell": {"a": 4.424, "c": 9.782}, "sites": [["Ba", "2a", 0, 0, 0], ["Zn", "2c", "1/3", "2/3", 0.25], ["Ge", "2d", "1/3", "2/3", 0.75]], "relaxed_in": "r²SCAN", "starting_structure": "a measured one from the Crystallography Open Database"}, "ground_state": {"method": "r²SCAN", "program": "dft", "energy_above_hull_meV_per_atom": 0, "magnetic_order": "none"}, "notes_on_the_results": {"notes": ["Relaxing moves the nearest atoms: 6 Zn by 0.05 Å inwards; 6 Ge by 0.10 Å outwards.", "A learned potential (PET-OMat) gave DFT its first guess, and found no other low minimum by pushing the atoms around this vacancy."]}, "run_times": {"this_property": ["The learned potential PET-OMat, relaxations of a supercell with a vacancy (53 atoms, 1 defect position): 30 s on 16 vCPUs (AMD EPYC).", "r²SCAN relaxation in a fixed cell, 2 runs (12 k-points, 4 steps): 14 s (54 atoms) and 19 s (53 atoms) on 16 vCPUs (AMD EPYC).", "r²SCAN single point, 2 runs (6 atoms): 6 s (108 k-points) and 20 s (1,350 k-points) on 4 vCPUs (AMD EPYC).", "r²SCAN single point, 2 runs (53 atoms): 10 s (12 k-points) and 55 s (150 k-points) on 16 vCPUs (AMD EPYC).", "Together these used 36 vCPU-minutes.", "Its runs, timed or not, include those on the perfect crystal, but not any shared ones behind its element's energy."]}}